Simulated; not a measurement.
{"formula": "KHfS2F", "space_group": "P2_1/m", "property": "self-trapping of a carrier as a small polaron", "of": {"carrier": "electron"}, "method": {"name": "r²SCAN supercell at one k-point, searched from several distortions in PBEsol, with the carrier's self-interaction avoided by taking its energy from an orbital of the distorted, neutral cell and its forces from a run with a twentieth of it", "program": "VASP 6.6.1, with our DFT code for the permittivities", "known_error": "In 34 cases in oxides and halides, of which only three were free holes, it agreed with measurement on whether a carrier traps itself."}, "notes": ["A starting distortion around a single atom was calculated for Hf, and for no other element.", "Only a few of the crystal's bonds and sites were distorted, so a trap elsewhere isn't ruled out.", "The values leave out spin–orbit coupling.", "The remaining notes are on the crystal's structure and ground state.", "The gap in r²SCAN is typically 20 to 30% too narrow, by our tests."], "values": {"trapping_energy_eV": 0.0}, "structure": {"cell": {"a": 7.565, "b": 3.702, "c": 8.61, "beta": 107.87}, "sites": [["K", "2e", 0.203, 0.25, 0.3039], ["Hf", "2e", 0.3259, 0.25, 0.8231], ["S", "2e", 0.657, 0.25, 0.3662], ["S", "2e", 0.6822, 0.25, 0.9657], ["F", "2e", 0.0506, 0.25, 0.7591]], "relaxed_in": "r²SCAN", "starting_structure": "a guess, made by putting other elements into another crystal's structure, and relaxing or resizing it with learned potentials"}, "ground_state": {"method": "r²SCAN", "program": "our DFT code", "energy_above_hull_meV_per_atom": 0, "magnetic_order": "none"}, "notes_on_the_results": {"notes": ["The supercell has 50 atoms, and its images lie 10.3 Å apart. In that cell, at one mean-value k-point, away from Γ, VASP relaxed two starting distortions with PBEsol, in which none bound the electron, and then the likeliest of them with r²SCAN. In r²SCAN, at that k-point, the undistorted cell's lowest empty orbital is 87% on Hf and 11% on S, counting only what lies within spheres about the atoms, which would miss much of it if it is s-like.", "No self-trapped electron was found. From the likeliest starting structure it spread too far to count as localised in both functionals, even when the forces that it exerts on the atoms were artificially increased. So the trapping energy is given as 0. A large polaron, wider than the cell, isn't ruled out."]}, "run_times": {"this_property": ["Our DFT code, r²SCAN single point (10 atoms, 36 k-points): 15 s on 4 vCPUs (Intel Xeon).", "Our DFT code, r²SCAN DFPT Γ-point phonons, permittivity and Born charges with their ground state (10 atoms, 72 k-points, further k-points of its own for the field's response): 42 s on 16 vCPUs (AMD EPYC).", "pydefect, finite-size charge corrections: 2 s on 4 vCPUs (Intel Xeon)."]}}